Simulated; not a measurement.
{"formula": "RuAuAl2", "space_group": "Cmmm", "property": "Bader charges", "method": {"name": "r²SCAN, with Bader's analysis of the density", "program": "our DFT code", "known_error": "In our tests on over 100 crystals, our DFT code's and VASP's mean charges of an element differed by 0.01 e in the median, and by about 0.3 e at most, in perchlorates, where our DFT code's match a calculation with all the electrons."}, "notes": ["A Bader charge is not an oxidation state: in a salt it's usually smaller, and in an alloy it also counts how the atoms share the space.", "Our own script averages the atoms' charges, and gives any maximum of the density on a bond between two like atoms of a non-metal or metalloid to those atoms.", "Electrons between the atoms, as in an electride, count as an atom's unless the density has a maximum there.", "The values leave out spin–orbit coupling."], "caution": "The crystal's structure or ground state is in some doubt; see the notes after the results.", "values": {"mean_charges_e": {"Ru": -1.97, "Au": -1.97, "Al": 1.97}, "mean_basin_volumes_Å3": {"Ru": 22.7, "Au": 23.4, "Al": 5.8}}, "structure": {"cell": {"a": 5.817, "b": 6.394, "c": 3.096}, "sites": [["Ru", "2a", 0, 0, 0], ["Au", "2b", 0.5, 0, 0], ["Al", "4f", 0.25, 0.25, 0.5]], "relaxed_in": "r²SCAN", "starting_structure": "a calculated one from the Alexandria database"}, "ground_state": {"method": "r²SCAN", "program": "our DFT code", "energy_above_hull_meV_per_atom": 94, "magnetic_order": "none"}, "notes_on_the_results": {"notes": ["The remaining notes are on the crystal's structure and ground state.", "Another structure of this formula, one from Alexandria in space group P4/mmm, lies 79 meV per atom below the crystal."]}, "run_times": {"this_property": ["Our DFT code, r²SCAN single point with Bader charges (4 atoms, 3,840 k-points): 43 s on 4 vCPUs (Intel Xeon)."]}}